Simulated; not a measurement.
{"formula": "CmBrCl2", "space_group": "Pm", "property": "refractive index and optical absorption", "method": {"name": "r²SCAN+rVV10 by independent particles, moved to HSE06's gap, without excitons, local fields, phonons or spin–orbit coupling", "program": "dft", "known_error": "We have no test on magnets, and in our tests on 54 other crystals with direct gaps over 1.2 eV, it missed the refractive index measured below the gap by 3% on average."}, "notes": ["In a magnet one shift for all transitions is crude, and those within an ion's own shell, which colour many such crystals, are missing. If p, d or f levels of Cm form a band edge, spin–orbit coupling mixes them, which can brighten a weak or forbidden transition, though not one that parity forbids. r²SCAN+rVV10 misplaces the f levels of Cm, so the transitions from or to them are unreliable.", "Spin–orbit coupling, which is left out, narrows the band gap by an estimated 0.33 eV, and may move the onsets by as much.", "The onsets share the error of HSE06's gap. We have no test on such magnets, and in our tests on four magnetic dioxides of actinides HSE06 missed the measured gap by 0.3 eV on average.", "The remaining notes are on the crystal's structure and ground state.", "Nearly all the compounds of Cm from which the hull is built are copies of like elements' compounds, so a missing competing phase is likelier than usual.", "The gap of a halide in r²SCAN+rVV10 is typically 25 to 35% too narrow, by our tests.", "With spin–orbit coupling a gap in r²SCAN+rVV10 is usually too narrow, so it needn't be nearer the real one than the gap without.", "r²SCAN+rVV10 can choose the wrong magnetic order, or give one to a crystal that really has none."], "caution": "The crystal's structure or ground state is in some doubt; see the notes after the results.", "structure": {"cell": {"a": 7.43, "b": 4.221, "c": 7.545, "beta": 118.51}, "sites": [["Cm", "1a", 0, 0, 0], ["Cm", "1b", 0.3299, 0.5, 0.6658], ["Br", "1a", 0.0256, 0, 0.4136], ["Br", "1a", 0.582, 0, 0.6098], ["Cl", "1a", 0.3634, 0, 0.937], ["Cl", "1b", 0.2637, 0.5, 0.2379], ["Cl", "1b", 0.7431, 0.5, 0.0146], ["Cl", "1b", 0.982, 0.5, 0.7386]], "relaxed_in": "r²SCAN+rVV10", "starting_structure": "a guess, made by putting other elements into another crystal's structure, with its cell estimated from like compounds, by learned potentials and a fit to DFT's volumes"}, "values": {"refractive_index_at_long_wavelengths": 1.98, "electronic_permittivity": 3.93, "refractive_index_at_589_nm": 2.02, "refractive_index_at_589_nm_by_polarisation": {"at 29° from a": 2.0, "at 57° from c": 2.01, "along b": 2.05}, "birefringence_at_long_wavelengths": 0.05, "birefringence_at_589_nm": 0.054, "abbe_number": 36, "onset_of_direct_absorption_at_1_per_μm_eV": 5.09, "onset_above_band_gap_eV": 0.04, "onset_of_direct_absorption_at_10_per_μm_eV": 5.18, "direct_absorption_at_589_nm_per_μm": 0, "efficiency_of_an_ideal_solar_cell_0.5_μm_thick_by_direct_absorption_percent": 0.0}, "ground_state": {"method": "r²SCAN+rVV10", "program": "dft", "energy_above_hull_meV_per_atom": 7, "magnetic_order": "antiferromagnetic"}, "notes_on_the_results": {"notes": ["Every transition is moved up by 1.49 eV, which makes the least direct gap 5.06 eV, as in HSE06. That is also its band gap, to within 0.02 eV.", "The transition across r²SCAN+rVV10's least direct gap is weak: its Kane energy 2|p|²/m is 0.04 eV, as a mean over polarisations. That is summed over the 3 transitions within about 0.03 eV of the lowest. The first transition at that point whose mean Kane energy is 1 eV or more lies 1.96 eV higher.", "The polarisations' onsets lie close together: their spread, from where one reaches 1 per μm to where all do, is 0.03 eV.", "Up to 12 eV, the mean ε₂, smoothed by 0.1 eV, has peaks of 1.8 at 5.4 eV and 6.7 at 8.4 eV.", "The remaining notes are on the crystal's structure and ground state.", "Another structure of this formula, one built by analogy with a form of NdBrCl₂, in space group P2_1/m, lies 6 meV per atom below the crystal."]}, "run_times": {"this_property": ["HSE06 single point with band energies (16 atoms, 16 k-points, bands at 7 k-points, spin-polarised): 11 min on 16 vCPUs (Intel Xeon).", "r²SCAN+rVV10 single point with independent-particle optics, 2 runs (16 atoms, 96 k-points, spin-polarised): 50 s (1 k-point for the optics, 86 empty bands) and 17 min (124 empty bands, k·p interpolation between the k-points) on 16 vCPUs (AMD EPYC).", "Together these used 7.7 vCPU-hours."]}}